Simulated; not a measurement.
{"formula": "La3B2N5", "space_group": "P2_1/c", "property": "effective masses", "method": {"name": "r²SCAN without spin–orbit coupling or phonons, as the bare bands' conductivity masses, averaged over each edge's carriers at 300 K", "program": "The DFT code and BoltzTraP2 26.3.1", "known_error": "In our tests against HSE06 with spin–orbit coupling, r²SCAN's mean masses were 8% off for the electrons of 12 semiconductors and 13% off for the holes of nine, which were mostly too light."}, "notes": ["A carrier's mass is the harmonic mean over directions.", "The distance to the next band is the least at one k-point, among the states within 0.1 eV of the edge.", "Coordinates of k are in the reciprocal axes of the conventional cell.", "The remaining notes are on the crystal's structure and ground state.", "The gap in r²SCAN is typically 20 to 30% too narrow, by our tests."], "values": {"electron_mass_mₑ": 1.1, "electron_masses_by_direction_mₑ": {"along c": 0.69, "along b": 1.1, "along a": 2.9}, "electron_density_of_states_mass_mₑ": 1.2, "effective_density_of_conduction_states_at_300_K_per_cm3": 3.2e+19, "conduction_bottom_at": "zone-boundary point k = (0.5, 0, 0)", "distance_to_the_next_conduction_band_eV": 0.12, "hole_mass_mₑ": 3.0, "hole_masses_by_direction_mₑ": {"at 24° from the normal to the ab plane": 2.7, "along b": 2.8, "at 15° from [101]": 3.5}, "hole_density_of_states_mass_mₑ": 2.8, "effective_density_of_valence_states_at_300_K_per_cm3": 1.2e+20, "valence_top_at": "Γ", "distance_to_the_next_valence_band_eV": 0.0}, "structure": {"cell": {"a": 9.688, "b": 14.803, "c": 7.646, "beta": 89.97}, "sites": [["La", "4e", 0.005, 0.1101, 0.1235], ["La", "4e", 0.0112, 0.1121, 0.6296], ["La", "4e", 0.2991, 0.1931, 0.8783], ["La", "4e", 0.3177, 0.5341, 0.138], ["La", "4e", 0.3257, 0.5304, 0.6171], ["La", "4e", 0.3269, 0.7469, 0.8764], ["B", "4e", 0.0944, 0.748, 0.624], ["B", "4e", 0.2305, 0.1055, 0.3761], ["B", "4e", 0.4395, 0.1421, 0.5341], ["B", "4e", 0.4403, 0.1459, 0.2215], ["N", "4e", 0.0549, 0.236, 0.8777], ["N", "4e", 0.1384, 0.0292, 0.3758], ["N", "4e", 0.1572, 0.0208, 0.8686], ["N", "4e", 0.1615, 0.6624, 0.1214], ["N", "4e", 0.1845, 0.6674, 0.6278], ["N", "4e", 0.2869, 0.1385, 0.5454], ["N", "4e", 0.2878, 0.1407, 0.2092], ["N", "4e", 0.4757, 0.6015, 0.837], ["N", "4e", 0.4737, 0.6092, 0.4105], ["N", "4e", 0.4942, 0.6857, 0.1207]], "relaxed_in": "r²SCAN", "starting_structure": "a measured one from the Crystallography Open Database"}, "ground_state": {"method": "r²SCAN", "program": "dft", "energy_above_hull_meV_per_atom": 0, "magnetic_order": "none"}, "run_times": {"this_property": ["r²SCAN single point with band energies, 6 runs (80 atoms, 12 k-points): from 42 s (bands at 20 k-points) to 8.9 min (bands at 320 k-points) on 16 vCPUs (AMD EPYC), summing to 26 min.", "BoltzTraP2, band interpolation and Boltzmann transport (80 atoms, 10 bands, 441 irreducible k-points): 7 s on 4 vCPUs (Intel Xeon).", "Together these used 6.8 vCPU-hours."]}}